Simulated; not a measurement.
{"formula": "Ca3Y", "space_group": "P-6m2", "property": "orbital make-up of the electronic states", "method": {"name": "r²SCAN, with Löwdin's projections of the states", "program": "our DFT code", "known_error": "In our tests on 61 crystals, our DFT code and VASP agreed within 0.05 eV on a centre and 1 point on a share nine times in ten, but another choice of orbitals often changes a share by 10 to 60% of itself, and typically moves a centre by 0.1 eV, or by 0.3 for an early metal's d and 0.7 for a metal's p."}, "notes": ["Our DFT code projects the states on free atoms' orbitals, made orthogonal by Löwdin's method, and our own script averages over energy, so counts and shares are approximate.", "A shell's centre is the mean energy of the middle 80% of its filled states, over all its element's atoms, and its marks are the means around their 10% and 90% points. Its count includes its share of the bonds, so a formally empty shell has one too.", "Energies are from the Fermi level, and states are counted down to −17 eV. A shell may have gaps between its marks, so its centre is a mean and needn't be a level. Weight in a distant band can pull a mark far out, and the centre too.", "Densities of states are of both spins, and are converged to about 5%, except beside narrow peaks and in dips. Those at the Fermi level are averaged over about 0.1 eV, so beside a steep edge they take in its tail.", "The rest of the states lies in shells that aren't named, such as most elements' outer s, or in no orbital, as between the atoms. Most metals' empty p shells aren't projected on, so their neighbours' counts and shares take in part of that weight.", "The empty d shell of Ca is projected on for the shares, and not for the counts.", "The d shells of Ca and Y are wide enough to take in part of the neighbours' states, so their weight in the filled states and at the Fermi level can be too high.", "The remaining notes are on the crystal's structure and ground state.", "r²SCAN can give a metal moments that are too large, or that the real one lacks, and can choose the wrong order."], "caution": "The crystal's structure or ground state is in some doubt; see the notes after the results.", "values": {"filled_shells": {"Y 4d": {"electrons_per_atom": 2.2, "centre_eV": -0.77, "lower_mark_eV": -1.7, "upper_mark_eV": -0.2}}, "states_at_the_fermi_level_per_eV_per_atom": 0.52, "mean_states_per_eV_per_atom_in_ranges_from_the_fermi_level": {"−1.5 to 0 eV": 0.91, "−0.3 to 0 eV": 1.07, "0 to 0.3 eV": 0.58, "0 to 1.5 eV": 1.27}, "shares_at_the_fermi_level_percent": {"Ca 3d": 55, "Y 4d": 23, "the rest": 22}, "states_at_the_fermi_level_per_eV_per_atom_of_its_element": {"Ca 3d": 0.38, "Y 4d": 0.47}}, "structure": {"cell": {"a": 3.803, "c": 12.733}, "sites": [["Ca", "1a", 0, 0, 0], ["Ca", "2h", "1/3", "2/3", 0.2587], ["Y", "1b", 0, 0, 0.5]], "relaxed_in": "r²SCAN", "starting_structure": "a calculated one from the Alexandria database"}, "ground_state": {"method": "r²SCAN", "program": "our DFT code", "energy_above_hull_meV_per_atom": 53, "magnetic_order": "antiferromagnetic"}, "notes_on_the_results": {"notes": ["Within 1.5 eV of the Fermi level the density of states, per eV and atom and averaged over about 0.1 eV, is highest (2.02) at +0.75 eV. It stays above half of that from +0.28 to +1.18 eV. Within 1.5 eV of the Fermi level it is lowest (0.44) at +0.10 eV.", "The remaining notes are on the crystal's structure and ground state.", "Another structure of this formula, one from Alexandria in space group P4/nmm, lies 16 meV per atom below the crystal."]}, "run_times": {"this_property": ["Our DFT code, r²SCAN single point with density of states, 2 runs (8 atoms, 363 k-points, 1,200-point k-mesh for the density of states, spin-polarised): 3.1 to 3.6 min each on 16 vCPUs (Intel Xeon).", "Of these, the runs added for the analysis of the shells (methods run: r²SCAN) used 50 vCPU-minutes.", "Of these, the runs added for the analysis of the Fermi level (methods run: r²SCAN) used 57 vCPU-minutes.", "A calculation may also rest on runs that weren't added for it."]}}